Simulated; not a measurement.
{"formula": "CuGaTeSe", "space_group": "I2_12_12_1", "property": "effective masses", "method": {"name": "r²SCAN+rVV10 without spin–orbit coupling or phonons, as the bare bands' conductivity masses, averaged over each edge's carriers at 300 K", "program": "The DFT code and BoltzTraP2 26.3.1"}, "notes": ["A carrier's mass is the harmonic mean over directions.", "The distance to the next band is the least at one k-point, among the states within 0.1 eV of the edge.", "Spin–orbit coupling on its heavy atoms can change the masses markedly.", "The remaining notes are on the crystal's structure and ground state.", "r²SCAN+rVV10 puts Cu's and Ag's filled d levels too high, so such a compound's gap is typically 0.6 to 1.1 eV too narrow, and can close.", "With spin–orbit coupling a gap in r²SCAN+rVV10 is usually too narrow, so it needn't be nearer the real one than the gap without."], "caution": "Some of these results are doubtful; see the notes after them.", "values": {"electron_mass_mₑ": 0.091, "electron_masses_by_direction_mₑ": {"along a": 0.087, "along c": 0.088, "along b": 0.098}, "electron_density_of_states_mass_mₑ": 0.082, "effective_density_of_conduction_states_at_300_K_per_cm3": 5.9e+17, "conduction_bottom_at": "Γ", "distance_to_the_next_conduction_band_eV": 1.26, "hole_mass_mₑ": 0.56, "hole_masses_by_direction_mₑ": {"along c": 0.55, "along a": 0.56, "along b": 0.57}, "hole_density_of_states_mass_mₑ": 1.1, "effective_density_of_valence_states_at_300_K_per_cm3": 2.9e+19, "valence_top_at": "Γ", "distance_to_the_next_valence_band_eV": 0.0}, "structure": {"cell": {"a": 5.789, "b": 5.816, "c": 11.484}, "sites": [["Cu", "4c", 0, 0.25, 0.1121], ["Ga", "4c", 0, 0.25, 0.6184], ["Te", "4a", 0.7656, 0, 0.25], ["Se", "4b", 0.25, 0.0001, 0]], "relaxed_in": "r²SCAN+rVV10", "starting_structure": "a calculated one from the Materials Project"}, "ground_state": {"method": "r²SCAN+rVV10", "program": "dft", "energy_above_hull_meV_per_atom": 24, "magnetic_order": "none"}, "notes_on_the_results": {"notes": ["The gap of these bands, 0.56 eV, is well under HSE06's with spin–orbit coupling, 1.05, so a light band's mass is probably too light."], "on_the_method": {"known_error": "These bands' gap is far from HSE06's, which our tests don't cover, and a light band's mass can then be off by a factor of two or more."}}, "run_times": {"this_property": ["r²SCAN+rVV10 single point with band energies (8 atoms, 128 k-points, bands at 48 k-points): 19 s on 4 vCPUs (AMD EPYC).", "r²SCAN+rVV10 single point with band energies, 5 runs (8 atoms, 128 k-points): from 15 s (bands at 197 k-points) to 17 s (bands at 320 k-points) on 16 vCPUs (AMD EPYC), summing to 81 s.", "BoltzTraP2, band interpolation and Boltzmann transport (8 atoms, 4 bands, 735 irreducible k-points): 22 s on 4 vCPUs (Intel Xeon).", "Together these used 24 vCPU-minutes."]}}